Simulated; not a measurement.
{"formula": "Ti2Cu3", "space_group": "P4/nmm", "property": "plasma frequency and Fermi velocity", "method": {"name": "r²SCAN", "program": "The DFT code and BoltzTraP2 26.3.1", "known_error": "In our tests on 28 metals, its plasma frequencies missed the measured ones by 13% in the median and were mostly too high, most of all in the magnets Fe and FeSn, at 1.7 and 2.6 times the measured."}, "notes": ["BoltzTraP2 interpolated the bands from 552 irreducible k-points. The sums over the Fermi surface are at 300 K, without spin–orbit coupling. The plasma frequency is Drude's, unscreened. All electrons are taken to have one mean free path λ, which isn't calculated. Correlations that make electrons heavier are left out.", "These are the figures of the magnetic order that is given, and can change much with that order.", "The remaining notes are on the crystal's structure and ground state.", "r²SCAN can give a metal moments that are too large, or that the real one lacks, and can choose the wrong order."], "caution": "The crystal's structure or ground state is in some doubt; see the notes after the results.", "structure": {"origin_choice": 2, "cell": {"a": 3.119, "c": 13.92}, "sites": [["Ti", "2c", 0.25, 0.25, 0.0609], ["Ti", "2c", 0.25, 0.25, 0.6459], ["Cu", "2c", 0.25, 0.25, 0.2549], ["Cu", "2c", 0.25, 0.25, 0.4556], ["Cu", "2c", 0.25, 0.25, 0.8357]], "relaxed_in": "r²SCAN", "starting_structure": "a measured one from the Crystallography Open Database"}, "values": {"plasma_frequency_eV": 3.02, "rms_fermi_velocity_1e5_m_per_s": 4.0, "resistivity_times_mean_free_path_1e-16_ohm_m2": 22.2, "lowest_plasma_frequency_eV": 1.67, "highest_plasma_frequency_eV": 3.5, "resistivity_times_mean_free_path_along_best_axis_1e-16_ohm_m2": 16.5, "resistivity_times_mean_free_path_along_worst_axis_1e-16_ohm_m2": 73.4}, "ground_state": {"method": "r²SCAN", "program": "dft", "energy_above_hull_meV_per_atom": 2, "magnetic_order": "antiferromagnetic"}, "notes_on_the_results": {"notes": ["The plasma frequency is 3.50 eV in the ab plane and 1.67 along c, with a root mean square of 3.02.", "The resistivity times λ is 16.5 × 10⁻¹⁶ Ω m² in the ab plane and 73.4 along c, with a harmonic mean of 22.2.", "The remaining notes are on the crystal's structure and ground state.", "Learned potentials relaxed some other structures of this formula and put them higher, and DFT didn't calculate them, so one may still be lower."]}, "run_times": {"this_property": ["r²SCAN single point with band energies, 12 runs (20 atoms, 338 k-points, spin-polarised): from 52 s (bands at 108 k-points) to 2.2 min (bands at 160 k-points) on 16 vCPUs, summing to 18 min.", "BoltzTraP2, band interpolation and Boltzmann transport, 4 runs (20 atoms, 20 bands): from 4 s (108 irreducible k-points) to 7 s (552 irreducible k-points) on 4 vCPUs, summing to 21 s.", "Together these used 4.8 vCPU-hours."]}}